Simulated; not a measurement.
{"formula": "Bi2Te3", "space_group": "R-3m", "property": "relaxed structure and ground state", "method": {"name": "r²SCAN-L", "program": "VASP 6.6.1", "in_general": "The crystal is relaxed with density functional theory in VASP, a plane-wave PAW code, using r²SCAN-L, a meta-GGA functional that takes the density's Laplacian in place of the orbitals' kinetic energy, with spin. DFT starts from a learned potential's guess (PET-MAD or PET-OMat) where that lies near the starting structure, and from the starting structure too where the guess goes far. A few collinear magnetic orders are tried wherever a moment survives, and the relaxation keeps the starting symmetry unless such an order lowers it. All this is at 0 K, for perfectly ordered crystals, without zero-point energy, spin–orbit coupling, a Hubbard U or long-range dispersion forces. VASP gives the energies, forces and stresses, and our own optimiser moves the atoms and the cell, with the stress corrected for the finite cutoff. With moments it converges badly in VASP at these settings. In our tests on 16 small magnets a tenth of its runs failed, and only four crystals had a result after four or more hours on 16 CPUs. Four elements that it doesn't take here converged in it to energies that seem too low by over 0.1 eV per atom, and a compound could do the same.", "caveats": ["Spin–orbit coupling, which is left out, may narrow or close this gap. In our tests on 266 insulators with bismuth, pooled over methods from PBE and r²SCAN to hybrids and G₀W₀, it took 0.45 eV off the gap in the median, and up to 1.7.", "In our tests this functional took one or more elements, which it isn't run on, to energies that seem too low by over 0.1 eV per atom. A compound could do the same."]}, "structure": {"cell": {"a": 4.421, "c": 32.886}, "sites": [["Bi", "6c", 0, 0, 0.3961], ["Te", "3a", 0, 0, 0], ["Te", "6c", 0, 0, 0.2187]], "relaxed_in": "r²SCAN-L", "starting_structure": "a measured one from the Crystallography Open Database", "before_relaxation": {"space_group": "R-3m", "cell": {"a": 4.395, "c": 30.44}, "sites": [["Bi", "6c", 0, 0, 0.4005], ["Te", "3a", 0, 0, 0], ["Te", "6c", 0, 0, 0.2097]]}}, "values": {"volume_Å3_per_atom": 37.11, "density_g_per_cm3": 7.17, "formation_energy_eV_per_atom": -0.274, "band_gap_eV": 0.94, "least_direct_gap_eV": 0.96, "magnetic_order": "none"}, "measured": ["Measured at an unlisted temperature: a = 4.395 Å and c = 30.440 Å (Feutelais et al., Materials Research Bulletin, 1993; COD 9012064). The relaxed volume is 9.3% larger. In the measured cell, the relaxed fractional coordinates put every atom within 0.28 Å of its measured place."], "notes_on_the_results": {"notes": ["Relaxed Bi₂Te₃: space group R-3m, 5 atoms in the primitive cell, 37.11 Å³ per atom, 7.17 g/cm³", "Neighbours: Bi has 6 Te (3 at 3.07 and 3 at 3.28 Å) [BiTe₆ octahedron, angles 85 to 92°]. Te1 has 6 Bi at 3.28 Å. Te2 has 3 Bi at 3.07 Å.", "The strongest bonds, judged by their lengths, form layers, and the shortest contact between those is Te–Te at 4.27 Å.", "DFT ends in this structure both from the starting structure and from a learned potential's guess.", "Formation energy: −0.274 eV per atom, from rhombohedral Bi (space group R-3m) and trigonal Te (space group P3_121).", "Magnetism: no moments survive from a start with parallel spins.", "Band gap (r²SCAN-L): 0.94 eV, indirect, from a point near k = (0, 0.13, 1.28) to Γ. The least direct gap is 0.96 eV, at Γ. Spin–orbit coupling, which is left out, may narrow or close this gap. In our tests on 266 insulators with bismuth, pooled over methods from PBE and r²SCAN to hybrids and G₀W₀, it took 0.45 eV off the gap in the median, and up to 1.7. Here k is in the reciprocal axes of the conventional cell."]}, "run_times": {"this_calculation": ["VASP, r²SCAN-L single point, 2 runs (5 atoms, spin-polarised, light settings): 1.8 min (32 k-points) and 2.0 min (49 k-points) on 4 vCPUs (Intel Xeon).", "The learned potential PET-OMat, finite-difference Hessian to precondition DFT's relaxation, 4 runs (5 atoms): 7 to 14 s each on 4 vCPUs, summing to 38 s.", "VASP, r²SCAN-L relaxation, with its SCF unconverged (5 atoms, 64 k-points): 30 min on 4 vCPUs (AMD EPYC).", "VASP, check of an input that wasn't run, unfinished: 1 s on 4 vCPUs (Intel Xeon).", "VASP, r²SCAN-L relaxation, 3 runs (5 atoms): from 7.4 min (32 k-points, 3 steps) to 75 min (64 k-points, 5 steps) on 4 vCPUs (Intel Xeon), summing to 93 min.", "VASP, r²SCAN-L relaxation (5 atoms, 121 k-points, 4 steps): 14 min on 16 vCPUs (Intel Xeon).", "VASP, r²SCAN-L single point with band energies (5 atoms, 121 k-points, bands at 137 k-points): 4.3 min on 4 vCPUs (Intel Xeon).", "Together these used 13 vCPU-hours."]}}